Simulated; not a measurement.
{"material": "amorphous SiO₂/largely crystalline HfO₂ with an oxide layer of Sm, at 10.9×10¹⁴ cations/cm²", "family": "thinner and thicker dipole layers between amorphous silica and largely crystalline hafnia", "design": {"dopant": "Sm", "codopant": null, "share": 50, "cations": 12}, "added_cations_1e14_per_cm2": {"Sm": 10.88}, "method": "Learned potentials made this structure. NEP89 quenched the two films, and PET-MAD relaxed them, and then, with every mass set to 25 u, melted the middle of the stack at 5000 K, held it at 3200 K for 4.5 ps, cooled it to 1400 K in 9 ps and then to 100 K, and relaxed it. r²SCAN in our DFT code at 500 eV (PAW, Γ point, dipole correction) then relaxed it for up to 12 steps, towards 0.12 eV/Å. Atoms tagged 0 stayed where the potentials put them, and those tagged 2 moved as one body. The undoped stacks' and crystalline oxides' values were calculated beforehand in our DFT code, with the same PAW files. A threshold shift is the vacuum step of a blank, which is the same stack with a layer of HfO₂, less this stack's. The learned potential is poor for open 4f shells, so it melted Y in place of Sm, and only the DFT relaxation tells the two apart. There Sm is trivalent, with its 4f electrons held in the core, so their levels are left out of the gap. The blank's layer has as many cations as this one. What HSE06 adds to the blank is taken from a blank with eight. No cell was tested for whether bonds still join the silica to the hafnia.", "check_against_measurements": "At this dose the method failed its check. With La, Al and Y, mean shifts from the blank were 0.37 V off, where predicting no shift gives 0.29, though the three came out in the measured order. From the stack with no layer, which wasn't the check's zero, they were 0.20 V off. The measured values were interpolated or scaled from other doses, and the other elements and quantities are unchecked at this one. No measured shift was compared for Sm.", "limits": "There is no silicon channel, gate metal or fixed charge, and the layer was put at the interface by hand. The potentials have no explicit long-range electrostatics. PET-MAD's energies favour large dipoles more than r²SCAN's do, so it probably exaggerates differences between layers. The slab's free faces can set its gap. The melt's height is fixed by an assumed volume for each oxide, which the added thickness mostly repeats.", "note": "This is one small glass. Its step scatters from glass to glass by 0.6 to 1.2 V, depending on the layer, so only the mean of many is a prediction. A state's shares are as our DFT code divides it among the atoms, and another division would give other shares.", "caution": "Some of these results are doubtful; see the notes after them.", "zero_of_the_shifts": "The blank only adds HfO₂ to HfO₂, which should shift nothing, yet its vacuum step lies 0.41 ± 0.05 V from that of the stack with no layer, for an unknown cause. So the zero of these shifts is unsure by about that much, and those from the blank were mostly more negative than the measured ones.", "threshold_shift_of_all_cells_V": {"mean": -0.687, "standard_error": 0.083, "cells": 125, "mean_from_the_stack_with_no_layer": -0.275}, "r2SCAN": {"vacuum_step_hafnia_less_silica_eV": -0.716, "slab_gap_eV": 4.289, "highest_filled_state_shares": {"O": 0.95, "Si": 0.02, "Hf": 0.02, "Sm": 0.02}, "lowest_empty_state_shares": {"O": 0.4, "Si": 0.0, "Hf": 0.6, "Sm": 0.0}, "threshold_shift_V": -1.088, "largest_force_left_eV_per_angstrom": 0.335, "dopants": {"Sm": {"effective_coordination_number": 5.27, "oxygen_bond_angstrom": 2.326, "share_of_its_oxygens_on_Si": 0.5, "share_of_its_oxygens_on_Hf": 0.42}}, "Si_O_Si_bridges": 40, "oxygens_on_one_Si": 16, "O_O_bonds": 0}, "structure_from_the_learned_potentials": {"cell_angstrom": [10.5, 10.5, 31.0], "elements": "O O Si O O O O O O Si Si O Si Si Si O O O Si O O O Si O O O Si Si O O Si O O O Si O Si O O Si O O O O O Si O Si O Si Si O O Si Si Si O O O O O Si O O O O Si Si O O O O Hf Hf O Hf O O Hf O Hf O O Hf Hf O Hf O Hf O O O O O O Hf O O O O O Hf O Hf O O Hf Hf O O Hf O O O O O O O O O Hf O O O O Hf O O Hf Hf Hf O O Hf O Hf Hf O O O O O Hf O Sm O O O O Sm O Sm O O Sm O Sm Sm O Sm Sm O O O O O O O O Sm Sm Sm O Sm", "tags": "100001000111110101000100000111101001000111011101100111001001000100101010111212121111222121222211111122111121212122212122121122121111222222221122111111111111111111111111111111", "positions_angstrom": [[3.057, 3.748, 12.037], [2.27, 1.735, 8.505], [4.449, 5.534, 6.307], [8.019, 7.15, 5.314], [8.524, 3.012, 6.539], [9.807, 5.732, 10.311], [5.318, 6.712, 5.566], [0.569, 9.319, 8.754], [6.514, 10.289, 7.805], [2.925, 0.812, 9.714], [3.096, 10.242, 12.366], [5.905, 8.615, 9.901], [6.815, 2.127, 16.755], [0.524, 2.157, 14.198], [6.81, 8.898, 8.622], [6.707, 6.969, 18.113], [5.598, 1.404, 5.942], [8.347, 9.015, 9.23], [6.651, 0.181, 6.206], [6.735, 7.722, 7.512], [9.37, 0.597, 7.958], [1.807, 2.523, 15.158], [8.494, 4.187, 7.652], [1.124, 5.967, 8.43], [9.398, 8.479, 7.005], [2.342, 7.92, 7.283], [1.857, 1.486, 6.917], [0.174, 4.793, 9.301], [7.908, 1.85, 13.198], [6.07, 2.931, 15.538], [9.688, 3.244, 16.711], [7.057, 4.287, 8.352], [4.043, 1.784, 10.456], [2.818, 5.676, 6.213], [5.484, 4.293, 8.696], [6.909, 3.283, 21.113], [4.62, 2.615, 6.439], [8.17, 0.663, 5.77], [8.886, 5.684, 7.235], [5.848, 9.092, 11.472], [2.195, 9.12, 13.135], [5.096, 4.216, 10.262], [1.88, 10.378, 6.685], [4.281, 9.43, 11.661], [1.164, 3.897, 10.245], [1.463, 3.985, 11.842], [4.791, 5.529, 7.902], [9.934, 6.02, 11.923], [6.279, 7.95, 12.503], [1.972, 9.331, 7.918], [1.638, 6.504, 6.963], [0.947, 5.452, 12.346], [0.284, 0.593, 13.977], [4.446, 3.149, 11.324], [9.27, 1.555, 6.635], [6.573, 7.714, 5.892], [3.542, 1.001, 13.205], [0.367, 1.914, 6.358], [4.869, 4.063, 5.707], [6.666, 10.488, 11.655], [4.868, 2.918, 8.041], [9.285, 6.987, 6.353], [3.149, 9.836, 8.91], [8.138, 3.023, 17.151], [9.59, 3.572, 8.68], [6.321, 9.27, 5.42], [8.056, 0.499, 12.342], [9.541, 9.507, 8.261], [0.668, 2.928, 12.78], [3.066, 2.214, 6.12], [9.873, 7.582, 12.316], [0.346, 6.641, 5.962], [5.032, 4.333, 21.495], [8.391, 4.542, 21.585], [4.551, 2.573, 20.728], [3.123, 0.677, 24.148], [10.117, 8.417, 21.74], [8.373, 9.769, 23.67], [4.852, 9.416, 21.564], [6.622, 7.364, 25.683], [2.058, 1.319, 16.916], [6.675, 8.451, 21.724], [2.775, 2.453, 18.33], [6.407, 1.544, 20.198], [10.123, 5.925, 24.16], [3.119, 4.55, 25.633], [8.376, 3.26, 25.256], [1.454, 7.515, 16.038], [4.874, 8.512, 25.254], [3.01, 10.309, 18.059], [1.374, 7.041, 23.867], [4.872, 1.795, 23.863], [4.873, 7.043, 23.865], [3.121, 9.801, 25.616], [8.418, 5.694, 19.966], [8.409, 9.646, 21.496], [9.732, 2.642, 15.154], [10.131, 0.422, 21.995], [1.464, 8.041, 20.052], [1.312, 5.475, 19.935], [10.121, 7.363, 25.682], [3.123, 5.924, 24.16], [3.145, 0.313, 21.927], [1.223, 4.295, 21.528], [2.089, 0.271, 11.075], [1.321, 0.12, 19.906], [6.622, 5.927, 24.157], [3.111, 1.3, 19.922], [10.127, 2.11, 25.676], [9.877, 3.318, 21.205], [8.373, 8.514, 25.254], [1.789, 2.577, 20.84], [8.378, 4.519, 23.677], [1.377, 1.794, 23.858], [1.368, 9.766, 23.669], [6.543, 0.474, 21.992], [6.625, 9.806, 25.626], [3.148, 8.233, 21.853], [4.878, 9.767, 23.67], [10.128, 4.553, 25.634], [1.392, 9.472, 21.592], [3.123, 2.107, 25.683], [6.609, 5.719, 21.992], [3.352, 5.545, 15.689], [4.868, 4.517, 23.677], [4.872, 3.26, 25.258], [10.139, 5.73, 22.026], [6.623, 4.553, 25.628], [3.181, 6.808, 20.292], [6.696, 7.046, 20.162], [10.11, 6.999, 20.22], [4.951, 5.504, 19.917], [8.372, 7.044, 23.865], [10.125, 0.675, 24.15], [6.623, 2.113, 25.679], [1.373, 8.51, 25.254], [6.623, 0.678, 24.151], [3.125, 7.361, 25.686], [10.122, 9.804, 25.625], [8.374, 1.794, 23.863], [3.15, 5.329, 21.892], [4.947, 0.129, 19.858], [1.376, 3.259, 25.256], [1.373, 4.515, 23.674], [0.116, 9.693, 12.191], [8.526, 9.755, 13.392], [9.274, 0.52, 11.289], [7.176, 0.589, 16.323], [4.526, 8.288, 16.068], [2.974, 7.566, 14.665], [4.857, 8.018, 20.008], [4.9, 6.389, 17.05], [0.158, 2.46, 17.729], [8.247, 0.646, 19.996], [1.388, 8.761, 17.882], [8.722, 8.252, 15.676], [7.959, 7.445, 13.721], [9.14, 10.337, 15.476], [8.416, 8.25, 19.942], [8.506, 6.546, 16.939], [1.554, 5.633, 17.163], [0.516, 10.442, 16.805], [10.02, 4.815, 16.63], [3.066, 6.825, 18.243], [10.353, 7.098, 18.192], [6.012, 1.895, 18.157], [5.404, 3.187, 12.642], [7.256, 5.797, 15.169], [8.708, 5.349, 12.752], [5.001, 10.191, 17.206], [4.041, 2.581, 14.465], [10.274, 1.62, 19.977], [3.892, 1.058, 16.001], [7.342, 3.817, 13.78]]}, "structure_after_r2SCAN": {"cell_angstrom": [10.5, 10.5, 31.0], "elements": "O O Si O O O O O O Si Si O Si Si Si O O O Si O O O Si O O O Si Si O O Si O O O Si O Si O O Si O O O O O Si O Si O Si Si O O Si Si Si O O O O O Si O O O O Si Si O O O O Hf Hf O Hf O O Hf O Hf O O Hf Hf O Hf O Hf O O O O O O Hf O O O O O Hf O Hf O O Hf Hf O O Hf O O O O O O O O O Hf O O O O Hf O O Hf Hf Hf O O Hf O Hf Hf O O O O O Hf O Sm O O O O Sm O Sm O O Sm O Sm Sm O Sm Sm O O O O O O O O Sm Sm Sm O Sm", "tags": "100001000111110101000100000111101001000111011101100111001001000100101010111212121111222121222211111122111121212122212122121122121111222222221122111111111111111111111111111111", "positions_angstrom": [[3.109, 3.706, 11.97], [2.27, 1.735, 8.505], [4.449, 5.534, 6.307], [8.019, 7.15, 5.314], [8.524, 3.012, 6.539], [9.839, 5.654, 10.306], [5.318, 6.712, 5.566], [0.569, 9.319, 8.754], [6.514, 10.289, 7.805], [2.916, 0.802, 9.695], [2.917, 10.169, 12.285], [5.824, 8.587, 9.816], [6.6, 1.865, 16.605], [0.453, 2.024, 13.899], [6.81, 8.898, 8.622], [6.297, 7.022, 17.739], [5.598, 1.404, 5.942], [8.354, 9.006, 9.244], [6.651, 0.181, 6.206], [6.735, 7.722, 7.512], [9.37, 0.597, 7.958], [1.667, 2.34, 14.919], [8.494, 4.187, 7.652], [1.124, 5.967, 8.43], [9.398, 8.479, 7.005], [2.342, 7.92, 7.283], [1.857, 1.486, 6.917], [0.2, 4.77, 9.26], [7.662, 1.441, 13.479], [5.987, 2.91, 15.522], [9.546, 3.064, 16.349], [7.057, 4.287, 8.352], [4.074, 1.735, 10.39], [2.818, 5.676, 6.213], [5.484, 4.293, 8.696], [6.737, 3.012, 20.837], [4.62, 2.615, 6.439], [8.17, 0.663, 5.77], [8.886, 5.684, 7.235], [5.624, 9.022, 11.384], [1.974, 9.02, 12.936], [5.105, 4.208, 10.25], [1.88, 10.378, 6.685], [4.055, 9.339, 11.505], [1.272, 3.907, 10.124], [1.528, 3.917, 11.721], [4.791, 5.529, 7.902], [9.977, 5.911, 11.913], [6.034, 7.822, 12.346], [1.972, 9.331, 7.918], [1.638, 6.504, 6.963], [1.028, 5.377, 12.316], [0.129, 0.49, 13.661], [4.486, 3.074, 11.258], [9.27, 1.555, 6.635], [6.573, 7.714, 5.892], [3.388, 0.943, 13.059], [0.367, 1.914, 6.358], [4.869, 4.063, 5.707], [6.401, 10.431, 11.605], [4.868, 2.918, 8.041], [9.285, 6.987, 6.353], [3.149, 9.836, 8.91], [8.189, 2.332, 16.842], [9.59, 3.572, 8.68], [6.321, 9.27, 5.42], [7.811, 0.378, 12.277], [9.541, 9.507, 8.261], [0.651, 2.821, 12.501], [3.066, 2.214, 6.12], [9.882, 7.461, 12.257], [0.346, 6.641, 5.962], [4.869, 4.076, 21.121], [8.208, 4.304, 21.16], [4.376, 2.297, 20.45], [2.956, 0.385, 23.743], [9.942, 8.149, 21.354], [8.206, 9.477, 23.264], [4.645, 9.133, 21.185], [6.455, 7.072, 25.278], [2.008, 1.067, 16.597], [6.5, 8.179, 21.28], [2.683, 2.216, 18.015], [6.23, 1.285, 19.919], [9.956, 5.633, 23.754], [2.952, 4.259, 25.228], [8.209, 2.968, 24.851], [1.164, 6.949, 15.586], [4.707, 8.22, 24.849], [2.86, 9.995, 17.678], [1.207, 6.749, 23.462], [4.705, 1.504, 23.458], [4.706, 6.751, 23.46], [2.954, 9.509, 25.211], [8.184, 5.436, 19.5], [8.239, 9.374, 21.084], [9.64, 2.615, 14.747], [9.948, 0.153, 21.572], [1.288, 7.761, 19.646], [1.168, 5.153, 19.514], [9.954, 7.071, 25.277], [2.956, 5.632, 23.755], [2.98, 0.031, 21.553], [1.056, 4.0, 21.127], [1.978, 0.304, 10.967], [1.205, -0.142, 19.521], [6.455, 5.635, 23.752], [2.978, 1.035, 19.589], [9.96, 1.819, 25.271], [9.697, 3.1, 20.703], [8.206, 8.223, 24.849], [1.627, 2.29, 20.496], [8.211, 4.227, 23.272], [1.21, 1.503, 23.452], [1.202, 9.475, 23.264], [6.399, 0.163, 21.647], [6.458, 9.515, 25.221], [2.938, 7.951, 21.472], [4.712, 9.476, 23.265], [9.961, 4.261, 25.229], [1.222, 9.202, 21.186], [2.956, 1.815, 25.278], [6.446, 5.472, 21.602], [3.189, 4.878, 15.201], [4.702, 4.225, 23.272], [4.706, 2.968, 24.853], [9.962, 5.469, 21.611], [6.457, 4.262, 25.223], [3.001, 6.521, 19.858], [6.451, 6.807, 19.75], [9.95, 6.732, 19.871], [4.822, 5.241, 19.536], [8.205, 6.752, 23.46], [9.958, 0.384, 23.745], [6.456, 1.822, 25.274], [1.206, 8.219, 24.849], [6.456, 0.386, 23.746], [2.959, 7.069, 25.28], [9.956, 9.513, 25.22], [8.208, 1.503, 23.458], [2.977, 5.062, 21.485], [4.789, -0.131, 19.508], [1.209, 2.968, 24.85], [1.206, 4.224, 23.269], [-0.071, 9.648, 11.812], [8.39, 9.522, 13.07], [8.957, 0.689, 11.2], [6.731, 0.309, 16.148], [4.163, 7.801, 15.49], [2.581, 6.983, 14.064], [4.612, 7.77, 19.646], [4.855, 5.868, 16.399], [0.233, 2.568, 17.302], [8.031, 0.336, 19.6], [1.244, 8.392, 17.351], [8.459, 8.222, 15.492], [7.79, 7.305, 13.531], [8.852, 10.368, 15.198], [8.281, 7.965, 19.486], [8.283, 6.51, 16.831], [1.334, 5.054, 16.986], [0.322, 10.348, 16.523], [9.552, 4.652, 16.273], [2.909, 6.466, 17.812], [10.26, 6.73, 17.867], [5.901, 1.938, 18.04], [5.464, 3.056, 12.536], [6.861, 5.682, 15.01], [8.781, 5.193, 12.727], [4.832, 9.584, 16.76], [3.942, 2.622, 14.376], [10.083, 1.347, 19.444], [3.817, 0.852, 15.749], [7.372, 3.652, 13.754]]}, "notes_on_the_results": {"known_limit": "Where our DFT code holds a lanthanide's 4f shell in the core, it uses pslibrary's PAW files with an added f projector. That projector was set by agreement with VASP, so a repeat in VASP isn't wholly independent. "}, "run_times": ["melt and quench of 2 cells with the learned potential PET-MAD, 64 runs (174 atoms): 2,109 to 6,602 s each on 4 vCPUs (AMD EPYC, Intel Xeon).", "r²SCAN relaxation in our DFT code, 126 runs (174 atoms): 210 to 1,578 s each on 16 vCPUs (AMD EPYC, Intel Xeon).", "HSE06 single point in our DFT code, 4 runs (174 atoms): 785 to 1,140 s each on 16 vCPUs (AMD EPYC, Intel Xeon)."]}